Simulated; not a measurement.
{"formula": "Gd2Te3", "space_group": "Pnma", "property": "magnetic ordering temperature, exchange couplings and magnons", "method": {"name": "r²SCAN+rVV10 fit to collinear orders' energies, with a classical Monte Carlo", "program": "The DFT code and UppASD 6.0.2", "known_error": "Our tests had too few crystals with such spins to give its error."}, "notes": ["These values belong to the calculated collinear order, which may well not be the real one, and another order would have others.", "The couplings are from the energies of collinear orders, with the relaxed crystal held. 22 runs were made, in cells of up to 40 atoms. The k-meshes have 16 to 32 points.", "The Curie–Weiss temperature is much rougher than an ordering temperature, and can have the wrong sign where couplings compete.", "A coupling's neighbours are the number of such pairs that an atom of its first site has, on average.", "With the same couplings, quantum spins S would have mean-field and Curie–Weiss temperatures (S + 1)/S times as large as these classical ones.", "The model leaves out the spins' dipolar energy, which matters where they order at a few kelvin.", "An element's sites are numbered as they come in the structure.", "The values leave out spin–orbit coupling.", "The remaining notes are on the crystal's structure and ground state.", "The ground state's band edges weren't searched for again with spin–orbit coupling, so its gap with that may be too wide. The ground state's two gaps alone don't show whether spin–orbit coupling has inverted the bands.", "With spin–orbit coupling a gap in r²SCAN+rVV10 is usually too narrow, unless the bands are inverted, so it needn't be nearer the real one than the gap without.", "r²SCAN+rVV10 can choose the wrong magnetic order, or give one to a crystal that really has none."], "caution": "Some of these results are doubtful; see the notes after them.", "values": {"neel_temperature_K": null, "mean_field_temperature_K": null, "curie_weiss_temperature_K": -13, "model_keeps_the_order": null, "magnon_bandwidth_meV": null, "mean_spins_with_what_they_induce_μB": {"Gd1": 7.0, "Gd2": 7.0}, "chief_couplings": [{"pair": "Gd2–Gd2", "distance_Å": 4.31, "neighbours": 2, "spins": "parallel", "J_meV": 0.49}, {"pair": "Gd2–Gd2", "distance_Å": 5.17, "neighbours": 2, "spins": "opposed", "J_meV": 0.5}, {"pair": "Gd2–Gd2", "distance_Å": 6.44, "neighbours": 4, "spins": "opposed", "J_meV": -0.22}, {"pair": "Gd1–Gd2", "distance_Å": 4.45, "neighbours": 1, "spins": "opposed", "J_meV": -0.47}, {"pair": "Gd1–Gd2", "distance_Å": 4.65, "neighbours": 2, "spins": "parallel", "J_meV": 0.65}, {"pair": "Gd1–Gd2", "distance_Å": 5.0, "neighbours": 2, "spins": "parallel", "J_meV": 0.17}, {"pair": "Gd1–Gd2", "distance_Å": 6.07, "neighbours": 2, "spins": "opposed", "J_meV": -0.99}, {"pair": "Gd1–Gd2", "distance_Å": 6.2, "neighbours": 2, "spins": "opposed", "J_meV": -1.19}, {"pair": "Gd1–Gd1", "distance_Å": 4.96, "neighbours": 2, "spins": "opposed", "J_meV": 0.46}, {"pair": "Gd1–Gd1", "distance_Å": 6.19, "neighbours": 2, "spins": "parallel", "J_meV": -1.15}]}, "structure": {"cell": {"a": 12.03, "b": 4.312, "c": 11.856}, "sites": [["Gd", "4c", 0.0167, 0.25, 0.1877], ["Gd", "4c", 0.1954, 0.25, 0.4987], ["Te", "4c", 0.1184, 0.25, 0.9434], ["Te", "4c", 0.276, 0.25, 0.1961], ["Te", "4c", 0.4564, 0.25, 0.8758]], "relaxed_in": "r²SCAN+rVV10", "starting_structure": "a calculated one from the Materials Project"}, "ground_state": {"method": "r²SCAN+rVV10", "program": "dft", "energy_above_hull_meV_per_atom": 0, "magnetic_order": "antiferromagnetic", "kind_of_order_is_decided_in_this_method": false}, "notes_on_the_results": {"notes": ["They are fitted to E = −Σ J e·e over pairs of unit vectors, so a positive J favours parallel spins. There are 16 couplings, out to 8.4 Å, which take in those of longer bonds. Of the couplings, 6 are too small to tell from none, and taken as none. The fit has no separate term for 4 bonds within that reach, the shortest at 7.67 Å, so their couplings are either missing or taken in by others. The model lacks a coupling between spins two steps apart along a row of neighbours, at 8.6 Å, which no order in a merely doubled cell can show. The fit misses the energies by 0.15 meV per spin, where those energies span 6.6 meV per spin. So large a misfit could hide weak couplings that matter, so the results are rough.", "All of one atom's couplings add up to: Gd1 +3.25, Gd2 +7.34 meV. In such a sum each counts as positive where it favours this order. In the model, parallel spins lie 4.3 meV per spin above this order, with the structure held.", "Cooled in UppASD, the model ends in a spiral or canted state, 0.16 meV per spin below this order. That gain is 5.7% of the cooled state's energy. In that state the Gd2–Gd2 pairs at 5.17 Å that are opposed in this order have a mean cosine of +0.54, and the Gd1–Gd1 pairs at 6.19 Å that are parallel in this order have a mean cosine of +0.22. The gain is under twice what the fit misses its own energies by, so it doesn't show which state is really lower.", "In a classical Monte Carlo (UppASD) the cooled state orders at 14 K, against 23 K in mean field. Since that state isn't the collinear order that was calculated, neither of its temperatures is given as a value.", "The remaining notes are on the crystal's structure and ground state.", "The magnetic order is undecided, since the lowest states are too close to rank with confidence.", "The gap depends on the order: in r²SCAN+rVV10 and on the same k-points, another state, with a net moment of 3.5 μB per formula unit, has a gap that is 0.08 eV narrower.", "In r²SCAN+rVV10, a gap as narrow as this crystal's is often half the real one, or less."]}, "run_times": {"this_property": ["r²SCAN+rVV10 single point, 22 runs (spin-polarised): from 17 s (20 atoms, 32 k-points) to 55 s (40 atoms, 16 k-points) on 16 vCPUs, summing to 12 min.", "UppASD, classical Heisenberg Monte Carlo temperature scan with the model's ground state (8 spins and 60 couplings per cell, supercells of some thousands of spins): 49 s on 16 vCPUs (Intel Xeon).", "Together these used 3.4 vCPU-hours."]}}